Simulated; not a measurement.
{"formula": "Co4InO8", "space_group": "Cm", "property": "relaxed structure and formation energy", "method": {"name": "r²SCAN+U (U = 2.3 eV on Co)", "program": "dft", "known_error": "On oxides and halides with a U in our tests, it missed measured formation enthalpies by 0.03 eV per atom and volumes by 1% on average. Its competing phases and elements may have used any of our builds. Put on one zero, their energies agreed within 0.13 meV per atom in nine of ten, but about one magnetic run in fifty ended in another state."}, "notes": ["A learned potential took the relaxation's first steps, and DFT finished it. No distortion of lower symmetry was looked for, except any that an order of spins or orbitals brings, so the crystal may be unstable against one.", "The hull is built from a list of measured and predicted phases of these elements, in the same method. Most of those were relaxed by a learned potential and then loosely by DFT, which in a few left the potential's cell as it was.", "The energies of the metals with a U, and of O₂, F₂ and Cl₂, each have a shift that is fitted to measured formation enthalpies.", "A label such as Co1 counts that element's sites, in the structure's order.", "The formation energy is relative to Co's fitted energy, tetragonal In and O₂'s fitted energy.", "Our list of phases has no other structure of this formula, so none was compared.", "In our tests on oxides, the gap in r²SCAN with a U missed measured ones by 0.5 eV on average, and was about as often too wide as too narrow.", "r²SCAN+U can choose the wrong magnetic order, or give one to a crystal that really has none.", "With a U, an order of the d orbitals can distort a crystal far more than it really does."], "caution": "Some of these results are doubtful; see the notes after them.", "values": {"formation_energy_eV_per_atom": -1.202, "energy_above_hull_meV_per_atom": 110, "band_gap_eV": 0.87, "gap_is_direct": false, "least_direct_gap_eV": 0.92, "density_g_per_cm3": 5.82, "volume_Å3_per_atom": 10.51, "magnetic_order": "ferromagnetic", "kind_of_order_is_decided_in_this_method": false, "net_moment_μB_per_formula_unit": 1.0, "dimensions_of_bonding": 3, "is_polar": false, "nearest_neighbours_Å": {"Co–O": 1.85, "In–O": 2.0}, "neighbours": {"Co1, Co2 and Co3": "6 O at 1.85 to 1.95 Å [CoO₆ octahedron, angles 79 to 100°]", "In": "4 O (1 at 2.00, 2 at 2.02 and 1 at 2.03 Å) [InO₄ tetrahedron]", "O1, O2 and O5": "3 Co at 1.85 to 1.90 Å", "O3, O4 and O6": "3 Co at 1.94 to 1.95 Å and 1 In at 2.00 to 2.03 Å"}, "shortest_distances_of_other_pairs_Å": {"Co–Co": 2.79, "Co–In": 3.37}, "lowest_mixture_of_other_formulas": [{"formula": "Co3O4", "space_group": "Fd-3m", "share_of_atoms": 0.718, "formation_energy_eV_per_atom": -1.309, "structure_is_from": "the Materials Project"}, {"formula": "In2O3", "space_group": "Ia-3", "share_of_atoms": 0.192, "formation_energy_eV_per_atom": -1.94, "structure_is_from": "the Materials Project"}, {"formula": "O2", "share_of_atoms": 0.09}], "energy_above_that_mixture_meV_per_atom": 110}, "structure": {"cell": {"a": 9.99, "b": 5.781, "c": 5.764, "beta": 124.84}, "sites": [["Co", "2a", 0, 0, 0], ["Co", "2a", 0.0001, 0, 0.5153], ["Co", "4b", 0.2428, 0.2429, 0.0003], ["In", "2a", 0.6226, 0, 0.3848], ["O", "2a", 0.2255, 0, 0.7651], ["O", "2a", 0.228, 0, 0.2007], ["O", "2a", 0.7642, 0, 0.237], ["O", "2a", 0.7651, 0, 0.8079], ["O", "4b", 0.013, 0.2158, 0.7655], ["O", "4b", 0.4785, 0.284, 0.2362]], "relaxed_in": "r²SCAN+U (U = 2.3 eV on Co)", "before_relaxation": {"source": "a calculated one, made by putting other elements into a structure from the Materials Project or the Crystallography Open Database and relaxing it with the learned potential PET-OMat", "space_group": "F-43m", "cell": {"a": 8.259}, "sites": [["Co", "16e", 0.3786, 0.3786, 0.3786], ["In", "4a", 0, 0, 0], ["O", "16e", 0.1431, 0.1431, 0.1431], ["O", "16e", 0.6061, 0.6061, 0.6061]]}}, "notes_on_the_results": {"notes": ["Another state ties with parallel spins, which are shown by convention.", "The crystal's structure is within 0.1 Å of space group F-43m.", "The crystal's relaxation began in space group F-43m with 13 atoms in the primitive cell, and didn't keep that symmetry.", "Through its 6 O, each Co shares edges with 6 Co, and corners with 3 In. Through its 4 O, In shares corners with 12 Co.", "The magnetic order is undecided, since the lowest states are too close to rank with confidence.", "The gap depends on the order: in r²SCAN+U and on the same k-points, another state, with opposed spins and no net moment, has a gap that is 0.23 eV wider.", "Occupations of the d shells' natural orbitals, out of 1 for each spin, with U = 2.3 eV on Co: Co3, majority 0.99 × 3, 0.34, 0.32 and minority 0.99 × 2, 0.97, 0.34, 0.33; Co2, majority 1.00 × 2, 0.99, 0.61 × 2 and minority 1.00, 0.99, 0.37 × 2, 0.13; Co1, majority 0.99 × 3, 0.34, 0.33 and minority 0.99 × 2, 0.97, 0.35, 0.33.", "The electrons with a U may settle in several states, and this is the lowest that a search found in this cell. The orbitals with a U have less symmetry than the starting structure, and the atoms were free to follow.", "The band gap is indirect, from a point near k = (0.3, 0.38, −0.58) to the zone-boundary point k = (0.5, 0.5, −0.5). At their nearest, the two edges' k-points lie 0.26 Å⁻¹ apart. Both edges of the gap belong to the majority spin. The least direct gap within one spin lies at the zone-boundary point k = (0.5, 0.5, −0.5). Here k is in the reciprocal axes of the conventional cell."]}, "run_times": {"relaxation_and_ground_state": ["r²SCAN+U single point, 3 runs (13 atoms, 4×4×4 k-mesh, spin-polarised): 25 s to 5.4 min each on 4 vCPUs (Intel Xeon), summing to 8.0 min.", "r²SCAN+U search for the lowest filling of the orbitals, 4 runs (13 atoms, 16 k-points, spin-polarised, light settings): 13 s to 11 min each on 4 vCPUs, summing to 26 min.", "r²SCAN+U single point, 18 runs: from 8 s (13 atoms, 4×4×4 k-mesh, light settings) to 2.8 min (13 atoms, 4×4×4 k-mesh, spin-polarised) on 4 vCPUs, summing to 13 min.", "r²SCAN+U single point, 10 runs (spin-polarised): from 25 s (26 atoms, 32 k-points, light settings) to 58 s (52 atoms, 16 k-points, light settings) on 16 vCPUs (AMD EPYC), summing to 6.7 min.", "r²SCAN+U relaxation, 4 runs (13 atoms, spin-polarised): from 75 s to 2.1 min (both of those: 5×5×5 k-mesh, 6 steps) on 4 vCPUs, summing to 6.5 min.", "r²SCAN+U relaxation, 2 runs (13 atoms, spin-polarised): 44 s (300 k-points, 2 steps) and 2.3 min (6×6×6 k-mesh, 12 steps) on 16 vCPUs.", "r²SCAN+U single point with band energies, 2 runs (13 atoms, 384 k-points, spin-polarised): 81 s (bands at 30 k-points) and 96 s (bands at 260 k-points) on 4 vCPUs (Intel Xeon 6975P-C).", "r²SCAN+U single point with band energies (13 atoms, 384 k-points, bands at 79 k-points, spin-polarised): 34 s on 16 vCPUs (AMD EPYC).", "Together these used 6.5 vCPU-hours."]}}